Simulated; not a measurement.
{"material": "amorphous Al₀.₉Mg₀.₁O₁.₄₅ on 4H-SiC", "family": "amorphous insulators on GaN and silicon carbide", "design": {"channel": "4H-SiC", "host": "Al", "guest": "Mg", "share": 0.1, "nitrogen": 0}, "what": "one cell of amorphous Al₀.₉Mg₀.₁O₁.₄₅", "formula": "Al46Mg5O74", "method": "Quenched from the melt with the learned potential PET-MAD, which also gave the vibrations, and relaxed with its cell in r²SCAN (our DFT code). The gap with vibrations is from one snapshot, so its difference from the gap at rest is noisy. A gap is at Γ. It passes over one filled level for every 20 anions, and up to as many empty ones that are spread over fewer than ten atoms. Our DFT code is version 0.2.0, and VASP is version 6.6.1, in our patched build r10. PET-MAD gives forces in two ways, as the gradient of its energy and by a quicker direct prediction, which needn't agree with it. This cell was quenched with the gradient, and the glasses in the method's own check against measurements with the direct forces. The optical permittivity is from r²SCAN in VASP.", "check_against_measurements": {"summary": "Barriers for holes were compared with 18 photoemission values from three groups, mostly of simple oxides on GaN. A change of insulator within one group's values was 0.63 eV off, against 1.03 eV for predicting no change, but among the metal oxides alone it was hardly better than predicting no change. Barriers for electrons failed the same check (1.6 eV off, no better than no change), and oxynitrides, the interface's own dipole and the other properties are unchecked.", "properties": {"barrier for holes": {"bar": "missed, with an error in a change of 0.63 eV, where 0.5 was allowed and predicting no change gives 1.03", "least_change_taken_as_resolved": "0.65 eV"}}, "failed": {"barrier for electrons": "an error in a change of 1.63 eV, against a bar of 0.50 and 1.60 for predicting no change"}}, "known_limit": "Against 12 measured cases on GaN and SiC, ten of this method's conduction edges were within about 0.8 eV, as often high as low. MgO's was about 3 eV too low, and that of an oxide of Al and Ti 1.5 eV too high. So a change in the barrier for electrons between insulators was no better than predicting none.", "caveats": ["By our own rule, a cell is partly crystallised if its cations' strongest Bragg peak is over half a perfect crystal's. Glassy ones have 0.15 to 0.4 of it, and some lie between.", "The hybrid's gaps of these glasses can miss those of real films by about 2 eV either way. Silica's is 9.9 eV against a measured 8.9 (Afanas'ev and Stesmans, 2000), and MgO's barriers on GaN are 2.3 eV for holes and 0.1 for electrons, against a measured 1.2 and 2.8 (Supardan and colleagues, 2019)."], "quench_ps": 13.8, "partly_crystallised": false, "density_g_cm3": 3.049, "optical_permittivity_zz": 2.732, "gap_ev": {"r2scan": 4.459, "hse06": 5.528, "dielectric_dependent_pbe0": 7.437, "dielectric_dependent_pbe0_with_vibrations": 7.075}, "cations": {"Al": {"anions_around": 4.543, "median_bond_angstrom": 1.807}, "Mg": {"anions_around": 5.2, "median_bond_angstrom": 2.074}}, "largest_force_left_ev_angstrom": 0.053, "structure_from_learned_potential": {"lattice_angstrom": [[11.146, 0.0, 0.0], [0.0, 11.146, 0.0], [0.0, 0.0, 11.146]], "sites_fractional": [["O", 0.1734, 0.4691, 0.3075], ["O", 0.6717, 0.8634, 0.3207], ["Al", 0.5198, 0.4301, 0.3489], ["O", 0.8904, 0.2211, 0.5703], ["Al", 0.9127, 0.398, 0.014], ["O", 0.7778, 0.6286, 0.3447], ["O", 0.6611, 0.0761, 0.9239], ["Al", 0.8574, 0.3592, 0.6563], ["Al", 0.7153, 0.2912, 0.2093], ["O", 0.4136, 0.2102, 0.5261], ["O", 0.4988, 0.6298, 0.6016], ["O", 0.2061, 0.3885, 0.5769], ["Al", 0.927, 0.2131, 0.4031], ["Al", 0.1427, 0.6217, 0.3447], ["O", 0.3359, 0.9887, 0.4097], ["Al", 0.7666, 0.815, 0.8612], ["O", 0.3205, 0.8598, 0.1557], ["Mg", 0.6534, 0.8025, 0.1369], ["O", 0.9913, 0.0674, 0.418], ["Al", 0.0073, 0.7969, 0.8757], ["O", 0.8102, 0.7147, 0.1085], ["O", 0.9361, 0.9808, 0.6607], ["O", 0.3966, 0.3037, 0.0055], ["Al", 0.2692, 0.5756, 0.8993], ["O", 0.5546, 0.9533, 0.1027], ["O", 0.3804, 0.113, 0.1965], ["Al", 0.113, 0.9546, 0.6978], ["O", 0.623, 0.5435, 0.9887], ["O", 0.0051, 0.6628, 0.2802], ["O", 0.243, 0.2287, 0.3895], ["O", 0.0382, 0.6906, 0.9891], ["Al", 0.6837, 0.197, 0.8252], ["Al", 0.9738, 0.2123, 0.1098], ["O", 0.6233, 0.1333, 0.6806], ["O", 0.0288, 0.2094, 0.2494], ["O", 0.4223, 0.5346, 0.879], ["Al", 0.1403, 0.3123, 0.2978], ["Al", 0.9028, 0.9507, 0.086], ["O", 0.5222, 0.683, 0.1671], ["O", 0.2807, 0.7319, 0.573], ["Al", 0.8911, 0.6283, 0.9863], ["O", 0.8451, 0.4823, 0.9042], ["Al", 0.2618, 0.8592, 0.4708], ["Mg", 0.168, 0.0761, 0.4265], ["O", 0.2167, 0.1481, 0.9607], ["O", 0.0826, 0.7948, 0.7271], ["Al", 0.2228, 0.3186, 0.9973], ["O", 0.6883, 0.8812, 0.7393], ["Al", 0.42, 0.2672, 0.1588], ["O", 0.47, 0.7857, 0.7999], ["Al", 0.5773, 0.4927, 0.6396], ["O", 0.4315, 0.4659, 0.1932], ["Al", 0.538, 0.6544, 0.8913], ["Al", 0.7098, 0.0376, 0.3352], ["O", 0.716, 0.7003, 0.5491], ["O", 0.0982, 0.5942, 0.5103], ["O", 0.4206, 0.1876, 0.7946], ["O", 0.0148, 0.8884, 0.1758], ["O", 0.6306, 0.6062, 0.7691], ["O", 0.0132, 0.3951, 0.6908], ["O", 0.6109, 0.3303, 0.8746], ["Al", 0.3817, 0.7326, 0.2238], ["Al", 0.5877, 0.7525, 0.6605], ["O", 0.6493, 0.4372, 0.2357], ["O", 0.2452, 0.3162, 0.1659], ["O", 0.7177, 0.4224, 0.6941], ["Al", 0.0411, 0.443, 0.5302], ["Al", 0.4363, 0.3581, 0.8587], ["O", 0.9159, 0.5145, 0.1141], ["O", 0.4064, 0.75, 0.3826], ["O", 0.1859, 0.5691, 0.7572], ["Al", 0.3205, 0.337, 0.4832], ["Mg", 0.1652, 0.7878, 0.0715], ["O", 0.1611, 0.7892, 0.3708], ["Al", 0.3995, 0.9844, 0.1101], ["Al", 0.0189, 0.8173, 0.3113], ["Al", 0.3291, 0.8479, 0.8492], ["O", 0.8769, 0.471, 0.5322], ["O", 0.8324, 0.2876, 0.0989], ["O", 0.2779, 0.7294, 0.935], ["O", 0.908, 0.8344, 0.4233], ["Mg", 0.5599, 0.929, 0.8973], ["O", 0.2534, 0.6436, 0.2122], ["O", 0.2213, 0.489, 0.0222], ["Al", 0.9144, 0.968, 0.5079], ["Al", 0.4149, 0.134, 0.3675], ["O", 0.1524, 0.9502, 0.5469], ["Al", 0.4888, 0.2222, 0.6589], ["Al", 0.167, 0.4116, 0.7267], ["O", 0.3906, 0.9742, 0.9444], ["O", 0.545, 0.8842, 0.5715], ["O", 0.8713, 0.7033, 0.8398], ["Al", 0.1487, 0.6747, 0.6433], ["O", 0.7745, 0.0151, 0.1663], ["O", 0.1136, 0.9107, 0.9298], ["O", 0.4611, 0.2865, 0.321], ["O", 0.5594, 0.0644, 0.3676], ["O", 0.6393, 0.7801, 0.9504], ["O", 0.0712, 0.1027, 0.7734], ["O", 0.5982, 0.2128, 0.1392], ["O", 0.0251, 0.3376, 0.4159], ["Al", 0.6941, 0.4716, 0.8537], ["Al", 0.0878, 0.0649, 0.9279], ["Al", 0.3887, 0.637, 0.497], ["O", 0.0463, 0.3137, 0.0083], ["Al", 0.32, 0.0903, 0.8559], ["O", 0.8755, 0.8994, 0.9381], ["O", 0.7579, 0.0002, 0.4939], ["O", 0.972, 0.0831, 0.0302], ["O", 0.2684, 0.9681, 0.7596], ["O", 0.388, 0.4845, 0.4393], ["O", 0.8357, 0.2271, 0.7888], ["O", 0.2568, 0.3555, 0.8378], ["Al", 0.2681, 0.4853, 0.174], ["Al", 0.8708, 0.6185, 0.2182], ["O", 0.7793, 0.1992, 0.3285], ["Mg", 0.5066, 0.9006, 0.4032], ["Al", 0.9319, 0.1362, 0.7014], ["Al", 0.6556, 0.9871, 0.6181], ["Al", 0.6501, 0.0771, 0.0806], ["Al", 0.7591, 0.7744, 0.4147], ["Al", 0.5632, 0.5322, 0.1313], ["Al", 0.7551, 0.5523, 0.4829], ["O", 0.4764, 0.3798, 0.6879], ["O", 0.6203, 0.4668, 0.4774]]}, "structure_after_r2scan": {"lattice_angstrom": [[11.205, 0.151, 0.197], [0.151, 11.03, -0.087], [0.197, -0.087, 11.227]], "sites_fractional": [["O", 0.1806, 0.466, 0.3116], ["O", 0.6682, 0.8568, 0.3172], ["Al", 0.5357, 0.4256, 0.3692], ["O", 0.8914, 0.2237, 0.5729], ["Al", 0.9089, 0.3949, 0.0132], ["O", 0.7845, 0.6251, 0.3461], ["O", 0.6582, 0.0772, 0.9246], ["Al", 0.865, 0.3636, 0.6597], ["Al", 0.7135, 0.292, 0.2106], ["O", 0.4157, 0.2127, 0.522], ["O", 0.5053, 0.6351, 0.6042], ["O", 0.2125, 0.3917, 0.5692], ["Al", 0.9268, 0.2149, 0.4029], ["Al", 0.1453, 0.6219, 0.3472], ["O", 0.3359, 0.9919, 0.4103], ["Al", 0.7666, 0.8088, 0.8659], ["O", 0.3182, 0.8628, 0.1587], ["Mg", 0.6487, 0.7954, 0.14], ["O", 0.9942, 0.0667, 0.4237], ["Al", 0.0068, 0.7956, 0.8745], ["O", 0.8152, 0.7195, 0.1115], ["O", 0.8593, 0.9889, 0.6542], ["O", 0.3876, 0.2806, 0.9927], ["Al", 0.2676, 0.5733, 0.8976], ["O", 0.5542, 0.9535, 0.103], ["O", 0.3805, 0.1211, 0.1946], ["Al", 0.1399, 0.946, 0.7046], ["O", 0.62, 0.5426, 0.9918], ["O", 0.0114, 0.663, 0.2778], ["O", 0.2456, 0.2257, 0.3846], ["O", 0.0398, 0.6899, 0.9858], ["Al", 0.6812, 0.1974, 0.8253], ["Al", 0.974, 0.2113, 0.1117], ["O", 0.6327, 0.1356, 0.6802], ["O", 0.0261, 0.2092, 0.2497], ["O", 0.4218, 0.5311, 0.8796], ["Al", 0.1411, 0.3086, 0.2954], ["Al", 0.8998, 0.9475, 0.0868], ["O", 0.5166, 0.6775, 0.1752], ["O", 0.2798, 0.7341, 0.5739], ["Al", 0.8951, 0.627, 0.9865], ["O", 0.8423, 0.4815, 0.9078], ["Al", 0.2646, 0.8585, 0.4658], ["Mg", 0.1689, 0.0808, 0.439], ["O", 0.2016, 0.1492, 0.9434], ["O", 0.0791, 0.7978, 0.724], ["Al", 0.2166, 0.3162, 0.9914], ["O", 0.6839, 0.873, 0.7505], ["Al", 0.4185, 0.2755, 0.1504], ["O", 0.4719, 0.7853, 0.8074], ["Al", 0.5834, 0.4941, 0.6472], ["O", 0.4233, 0.4488, 0.1587], ["Al", 0.5355, 0.6524, 0.8957], ["Al", 0.7045, 0.039, 0.3262], ["O", 0.7213, 0.7021, 0.5507], ["O", 0.0993, 0.5971, 0.5104], ["O", 0.4245, 0.1836, 0.7844], ["O", 0.0131, 0.8876, 0.1748], ["O", 0.6303, 0.604, 0.7726], ["O", 0.0201, 0.3966, 0.6901], ["O", 0.606, 0.3318, 0.8769], ["Al", 0.3772, 0.7363, 0.2299], ["Al", 0.5918, 0.7575, 0.6653], ["O", 0.6405, 0.4389, 0.2417], ["O", 0.2363, 0.314, 0.1584], ["O", 0.7229, 0.4211, 0.6992], ["Al", 0.0477, 0.4432, 0.5302], ["Al", 0.4362, 0.3544, 0.8545], ["O", 0.9192, 0.5145, 0.1117], ["O", 0.4031, 0.759, 0.3881], ["O", 0.1896, 0.5716, 0.7549], ["Al", 0.327, 0.3406, 0.467], ["Mg", 0.1604, 0.7896, 0.0702], ["O", 0.1597, 0.7922, 0.3723], ["Al", 0.3996, 0.9859, 0.1151], ["Al", 0.0206, 0.8201, 0.3112], ["Al", 0.3328, 0.849, 0.8609], ["O", 0.8849, 0.4745, 0.5375], ["O", 0.8316, 0.2886, 0.1016], ["O", 0.2793, 0.7279, 0.9395], ["O", 0.9049, 0.8353, 0.4212], ["Mg", 0.5618, 0.9274, 0.8984], ["O", 0.2567, 0.6411, 0.2156], ["O", 0.2147, 0.4884, 0.0191], ["Al", 0.9001, 0.9736, 0.5017], ["Al", 0.4094, 0.1375, 0.3608], ["O", 0.1574, 0.9524, 0.5533], ["Al", 0.4946, 0.2197, 0.6501], ["Al", 0.1731, 0.4127, 0.7207], ["O", 0.3896, 0.9778, 0.952], ["O", 0.5633, 0.8918, 0.5758], ["O", 0.8766, 0.6985, 0.8406], ["Al", 0.1495, 0.6741, 0.6415], ["O", 0.7698, 0.0187, 0.1661], ["O", 0.1147, 0.9069, 0.926], ["O", 0.451, 0.2995, 0.3253], ["O", 0.5542, 0.0683, 0.3523], ["O", 0.6387, 0.7754, 0.9565], ["O", 0.049, 0.0734, 0.7627], ["O", 0.5966, 0.2199, 0.1392], ["O", 0.0294, 0.3343, 0.4185], ["Al", 0.6937, 0.4692, 0.8573], ["Al", 0.0782, 0.0611, 0.9193], ["Al", 0.3973, 0.6439, 0.5022], ["O", 0.0432, 0.3107, 0.0072], ["Al", 0.3282, 0.0963, 0.8624], ["O", 0.8739, 0.8969, 0.9393], ["O", 0.7496, 0.0059, 0.473], ["O", 0.9691, 0.08, 0.0316], ["O", 0.2813, 0.9676, 0.7656], ["O", 0.4, 0.4943, 0.4391], ["O", 0.8347, 0.2296, 0.7966], ["O", 0.2575, 0.3575, 0.8329], ["Al", 0.2643, 0.4827, 0.1673], ["Al", 0.8777, 0.6221, 0.2178], ["O", 0.7787, 0.2059, 0.329], ["Mg", 0.5111, 0.9094, 0.4136], ["Al", 0.9139, 0.1292, 0.6998], ["Al", 0.6846, 0.9856, 0.626], ["Al", 0.6457, 0.0785, 0.0801], ["Al", 0.7568, 0.7753, 0.4138], ["Al", 0.5548, 0.5261, 0.1319], ["Al", 0.7643, 0.5538, 0.4863], ["O", 0.4834, 0.3789, 0.6871], ["O", 0.6337, 0.4635, 0.4863]]}, "run_times": ["r²SCAN and HSE06 on the channel's crystal in our DFT code (8 atoms): 8 s on 16 vCPUs (Intel Xeon).", "melt and quench of the insulator on the channel with PET-MAD, 10 runs (300 atoms): 1,338 to 4,413 s each on 16 vCPUs (AMD EPYC).", "r²SCAN relaxation of the stack in our DFT code, 10 runs (396 atoms): 213 to 450 s each on 16 vCPUs (Intel Xeon).", "melt, quench and vibrations of the glass with PET-MAD, on its energy's gradient, 6 runs (125 atoms): 2,507 to 2,859 s each on 4 vCPUs (Intel Xeon).", "r²SCAN relaxation of the glass in our DFT code, 6 runs (125 atoms): 58 to 301 s each on 16 vCPUs (AMD EPYC, Intel Xeon).", "levels of the glass in our DFT code, once with HSE06 and twice with dielectric-dependent PBE0, 6 runs (125 atoms): 125 to 426 s each on 16 vCPUs (AMD EPYC, Intel Xeon)."]}